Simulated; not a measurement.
{"formula": "LiAgPbCl6", "space_group": "P-31c", "property": "relaxed structure and formation energy", "method": {"name": "r²SCAN+rVV10", "program": "dft"}, "notes": ["A learned potential took the relaxation's first steps, and DFT finished it. No distortion of lower symmetry was looked for, except any that an order of spins or orbitals brings, so the crystal may be unstable against one.", "The values with spin–orbit coupling rest on a further run, with no atom moved. All the others leave it out. In our tests on four compounds of Pb, formation energies lay 0.12 eV per atom below measured enthalpies on average without the coupling, and 0.03 below with it.", "The hull is built from a list of measured and predicted phases of these elements, in the same method. Most of those were relaxed by a learned potential and then loosely by DFT, which in a few left the potential's cell as it was.", "In our tests the cohesive energies of 22 transition metals missed by 0.4 eV per atom on average, and a compound carries its elements' errors in proportion.", "Without spin–orbit coupling, which lowers free atoms of Tl, Pb, Bi and Po, the cohesive energy is too high.", "The formation energy is relative to bcc Li, fcc Ag, fcc Pb and Cl₂ molecules.", "Our list of phases has no other structure of this formula, so none was compared.", "r²SCAN+rVV10 puts Cu's and Ag's filled d levels too high, so such a compound's gap is typically 1 to 2 eV too narrow, and can close."], "caution": "Some of these results are doubtful; see the notes after them.", "structure": {"cell": {"a": 6.418, "c": 11.894}, "sites": [["Li", "2c", "1/3", "2/3", 0.25], ["Ag", "2b", 0, 0, 0], ["Pb", "2d", "2/3", "1/3", 0.25], ["Cl", "12i", 0.0026, 0.3476, 0.1275]], "relaxed_in": "r²SCAN+rVV10", "before_relaxation": {"source": "a calculated one from the Alexandria database", "space_group": "P-31c", "cell": {"a": 6.552, "c": 12.15}, "sites": [["Li", "2c", "1/3", "2/3", 0.25], ["Ag", "2b", 0, 0, 0], ["Pb", "2d", "2/3", "1/3", 0.25], ["Cl", "12i", 0.0007, 0.3465, 0.1289]]}}, "values": {"formation_energy_eV_per_atom": -1.138, "energy_above_hull_meV_per_atom": 38, "cohesive_energy_eV_per_atom": 2.89, "band_gap_eV": 0.57, "gap_is_direct": true, "least_direct_gap_eV": 0.57, "density_g_per_cm3": 4.18, "volume_Å3_per_atom": 23.57, "magnetic_order": "none", "formation_energy_with_spin_orbit_eV_per_atom": -1.112, "band_gap_with_spin_orbit_eV": 0.57, "least_direct_gap_with_spin_orbit_eV": 0.57, "dimensions_of_bonding": 3, "is_polar": false, "nearest_neighbours_Å": {"Li–Cl": 2.54, "Pb–Cl": 2.57, "Ag–Cl": 2.69}, "neighbours": {"Li": "6 Cl at 2.54 Å [LiCl₆ octahedron]", "Ag": "6 Cl at 2.69 Å [AgCl₆ octahedron]", "Pb": "6 Cl at 2.57 Å [PbCl₆ octahedron]", "Cl": "1 Li at 2.54 Å, 1 Pb at 2.57 Å and 1 Ag at 2.69 Å"}, "shortest_distances_of_other_pairs_Å": {"Li–Pb": 3.71}, "lowest_mixture_of_other_formulas": [{"formula": "PbCl2", "space_group": "Pnma", "share_of_atoms": 0.333, "formation_energy_eV_per_atom": -1.464, "structure_is_from": "the Materials Project"}, {"formula": "Ag3Cl5", "space_group": "C2/m", "share_of_atoms": 0.296, "formation_energy_eV_per_atom": -0.621, "structure_is_by_analogy": true}, {"formula": "LiCl", "space_group": "Fm-3m", "share_of_atoms": 0.222, "formation_energy_eV_per_atom": -2.126, "structure_is_from": "the Materials Project"}, {"formula": "Cl2", "space_group": "Cmce", "share_of_atoms": 0.148, "formation_energy_eV_per_atom": -0.207, "structure_is_from": "the Materials Project"}], "energy_above_that_mixture_meV_per_atom": 38}, "notes_on_the_results": {"notes": ["With a gap as narrow as this crystal's, r²SCAN+rVV10 can put the wrong valley lowest, as it does in Ge.", "Through its 6 Cl, Li shares edges with 3 Pb, and corners with 6 Ag. Through its 6 Cl, Ag shares corners with 6 Li and 6 Pb. Through its 6 Cl, Pb shares edges with 3 Li, and corners with 6 Ag.", "No moments survive from a start with parallel spins.", "The band gap is direct, at Γ.", "Spin–orbit coupling changes the gap by at most a third, and on average narrows the direct gaps by under a third of the least one, so the bands are taken not to be inverted by it."], "on_the_method": {"known_error": "On compounds with a large volume per atom in our tests, it missed measured formation enthalpies by 0.06 eV per atom and volumes by 1.7% on average. Its competing phases and elements may have used any of our builds. Put on one zero, their energies agreed within 0.13 meV per atom in nine of ten, but about one magnetic run in fifty ended in another state."}}, "run_times": {"relaxation_and_ground_state": ["The learned potential PET-MAD, first guess at the structure, which DFT may not use (18 atoms): 10 s on 4 vCPUs (Intel Xeon).", "r²SCAN+rVV10 single point, 2 runs (18 atoms): 18 s (48 k-points) and 27 s (32 k-points, spin-polarised) on 4 vCPUs (Intel Xeon).", "r²SCAN+rVV10 single point (18 atoms, 144 k-points): 10 s on 16 vCPUs (Intel Xeon).", "r²SCAN+rVV10 relaxation (18 atoms, 48 k-points, 6 steps): 11 s on 16 vCPUs (Intel Xeon).", "r²SCAN+rVV10 single point with band energies, 3 runs (18 atoms, 75 k-points): from 5 s (bands at 15 k-points) to 9 s (bands at 21 k-points) on 16 vCPUs, summing to 23 s.", "r²SCAN+rVV10+SOC single point with band energies, 2 runs (18 atoms, 48 k-points): 18 s (with a search for the band edges over many further k-points) and 21 s (bands at 7 k-points) on 16 vCPUs (Intel Xeon).", "Together these used 26 vCPU-minutes."]}}